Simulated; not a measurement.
{"formula": "K2VBr4Cl2", "space_group": "C2/m", "property": "Bader charges", "method": {"name": "r²SCAN+U+rVV10 (U = 1 eV on V), with Bader's analysis of the density", "program": "our DFT code", "known_error": "In our tests on over 100 crystals, our DFT code's and VASP's mean charges of an element differed by 0.01 e in the median, and by about 0.3 e at most, in perchlorates, where our DFT code's match a calculation with all the electrons."}, "notes": ["A Bader charge is not an oxidation state: in a salt it's usually smaller, and in an alloy it also counts how the atoms share the space.", "Our own script averages the atoms' charges, and gives any maximum of the density on a bond between two like atoms of a non-metal or metalloid to those atoms.", "The remaining notes are on the crystal's structure and ground state.", "In our tests on five chlorides and bromides, the gap in r²SCAN with a U was up to 1.5 eV too narrow.", "r²SCAN+U+rVV10 can choose the wrong magnetic order, or give one to a crystal that really has none.", "A U can give moments to a compound with one d electron that really has none, as it does the metal SrVO₃, and VO₂, whose ions really pair."], "caution": "The crystal's structure or ground state is in some doubt; see the notes after the results.", "values": {"mean_charges_e": {"K": 0.87, "V": 1.83, "Br": -0.6, "Cl": -0.58}, "mean_basin_volumes_Å3": {"K": 21.5, "V": 8.9, "Br": 35.3, "Cl": 28.9}}, "structure": {"cell": {"a": 11.828, "b": 7.376, "c": 7.457, "beta": 129.54}, "sites": [["K", "4i", 0.249, 0, 0.7729], ["V", "2a", 0, 0, 0], ["Br", "8j", 0.0245, 0.2405, 0.2621], ["Cl", "4i", 0.2448, 0, 0.2089]], "relaxed_in": "r²SCAN+U+rVV10 (U = 1 eV on V)", "starting_structure": "a calculated one, made by putting other elements into a structure from the Materials Project or the Crystallography Open Database and relaxing it with the learned potential PET-OMat"}, "ground_state": {"method": "r²SCAN+U+rVV10", "program": "our DFT code", "energy_above_hull_meV_per_atom": 7, "magnetic_order": "antiferromagnetic", "kind_of_order_is_decided_in_this_method": false}, "notes_on_the_results": {"notes": ["The remaining notes are on the crystal's structure and ground state.", "The magnetic order is undecided, since the lowest states are too close to rank with confidence."]}, "run_times": {"this_property": ["Our DFT code, r²SCAN+U+rVV10 single point with Bader charges (18 atoms, 72 k-points, spin-polarised): 68 s on 16 vCPUs (Intel Xeon)."]}}